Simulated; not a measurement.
{"film": "amorphous In–Ga–Zn oxide (In:Ga:Zn = 1:2:1)", "defect": "one F in place of an O", "series": "F atoms in place of O in amorphous In–Ga–Zn oxide (In:Ga:Zn = 1:2:1), from site to site", "method": "Plane-wave PAW DFT in our DFT code, at the one k-point (¼, ¼, ¼) and at the film's own fixed lattice. r²SCAN found the structures, with the middle of a smooth cutoff at 330 eV in the searches and then at 540 eV. HSE06, DD-PBE0 and HISS are single points at those structures, at 510 eV. DD-PBE0 has 1/ε∞ = 0.287 of exact exchange, by the film's calculated ε∞, and HISS is a double range-separated hybrid. An even number of electrons was relaxed without spin, and then tested for a lower magnetic state in r²SCAN, but not in the hybrids. \"HSE06, relaxed\" is no single point, but has each structure converged again in HSE06. At each charge DFT relaxed starting structures about the site. Where a first round of those gave a form of the wanted sort, with an even number of electrons, a learned potential proposed more. The lowest form of that sort was taken, which needn't be the lowest in the cell. Where hops were searched, it then settled, step by step, into any lower minimum that it reaches with its charge kept, either over less than 0.2 eV or, if that minimum is no hop away, by a way no higher than its lowest hop. The film wasn't annealed about it. At +1 it's the ion F⁻ at the chosen O's site, or within 2.5 Å of it. At −1, r²SCAN searched for a form that traps two further electrons on metals, of which one lies within 4.2 Å of that site or of the ion. Where there is none, or the level (+1/−1) lies over the conduction edge, it's a shallow donor as far as this search shows, and any such trap is at most metastable. Its starts had the ion at or beside its site, so that form and level are for an ion that has had no time to diffuse away. Parting into a neutral vacancy and a distant ion is often lower, and is estimated apart, where both were calculated. That adds the vacancy's formation energy to that of the added ion that is its cell's lowest in r²SCAN, with no interaction or barrier. Charge 0 wasn't searched, since all three traps of one electron that we tested gave it to the band in a larger cell. A formation energy has the Fermi level at the same method's conduction edge, counts F from ½F₂ and O from ½O₂ at rest, and has Kumagai and Oba's correction for a charge's images. A level (q/q′) is the Fermi level at which those charges' lowest forms tie. Unless they say otherwise, levels are counted from the same method's conduction edge in the perfect cell, with its atoms at rest, so a positive one is in the band. The valence edge is that cell's highest filled level, and a level under it means that the holes would rather be in the band. Two charges' forms may lie at different places, and what is calculated from both then includes the energy of that move. The edges are from a 2×2×2 mesh through Γ. Electrons that spread over more than a quarter of the atoms are the band's, and give no value. Atoms' charges and spins, lengths and harmonic wavenumbers are r²SCAN's, the last with all but the defect's own atoms held. A free energy adds the ideal gases, those atoms' modes and an O₂'s spin states, less the chosen O's three modes for each O of the film that those atoms include or replace, and no other change in the film's vibrations or edges. To see whether the glass itself had relaxed, each of r²SCAN's forms was undone and relaxed, which can miss a gain. A form one hop away wasn't, and may include one. It's the end of a hop that was recorded, and others may end lower. In, Ga and Zn count as bonded to O, F or N within 2.65, 2.35 and 2.5 Å, and to Cl within 0.35 more. Two anions are bonded within 2.1 Å, or 2.3 with Cl. A metal's count of O leaves out an added O₂. Its bond to O is broken or made if it passes that length by 0.15 Å on both sides. Coordinates are in Å from the middle of the defect's anions, or from the O that has most of a lone hole, as are a form's distances to the chosen site and to other forms. The film's change leaves out any atom that is added or taken out, with its bonds.", "film's_making": "The film is modelled by 8 cubic, periodic and stoichiometric cells of 171 atoms, with no surface and no hydrogen of their own. A learned potential cooled each from a melt, at 10 K/ps from 1,900 to 700 K, at no pressure. r²SCAN relaxed the cells to zero pressure, though a cube keeps a shear stress of about 1 GPa, and aged them: it put a vacancy (neutral, and +2) or a proton at each O, or a hydride beside each metal atom, relaxed, undid that and relaxed again, and kept any form that was over 0.04 eV lower with no O–O or metal–metal bond. A wider search can still find lower ones. A sputtered or ALD film isn't made so, and its structure may differ.", "known_errors": "At 30 sites of ten such defects in three compositions, r²SCAN's search was repeated with up to twice the starts and other random shakes. Of their 55 forms, 51 kept their energy within 0.05 eV. The other four differed by 0.3 to 0.5 eV (20 to 35% of r²SCAN's mean gap), two each way, so a search can miss a lower form. The two that fell were among the five traps beside F or Cl, so the level (+1/−1) may well be too high, there by 0.15 eV. In cells four times as large, relaxed again in r²SCAN at the lower cutoff and with no new search, 55 formation energies moved by 0.13 eV, and 39 levels by 0.12 (root mean squares; both about 9% of that gap). Those of charged added O, of two holes and of two trapped electrons moved by up to 0.5. At the same structures, 16 r²SCAN levels differed in VASP by 0.04 eV, and 47 formation energies by 0.08 (root mean squares; 3 and 6% of that gap). From each method's conduction edge, 27 two-electron levels of added O, and of N, F or Cl in an O's place, lay on average 0.60 eV higher in r²SCAN than in the RPA with G₀W₀'s edge, and 0.42 higher in HSE06 (20 and 14% of G₀W₀'s gap). DD-PBE0's and HISS's differed from the RPA's by 2 and 4% of it (root mean squares).", "lab_check": "No energy or level of this defect in an amorphous film was compared with a measurement, so those and their trends with composition are unchecked. In crystals, the enthalpies of making ZnF₂ and GaF₃ from their metals' oxides and F₂, with O₂ given off, were compared with measured ones, at 298 K and with r²SCAN's harmonic modes. HSE06's were 2.5% off (0.05 eV for each F; a root mean square), within our bar of 0.2 eV, r²SCAN's and DD-PBE0's 3%, and HISS's 6%. In crystalline In₂O₃ and ZnO, r²SCAN's search found no form that traps further electrons. That agrees with measured films of In₂O₃ and (Mg,Zn)O, in which F is a shallow donor, though most of their F gives no carrier. HSE06's gap of amorphous InGaZnO₄ is 21% under measured ones, and DD-PBE0's and HISS's are 8 to 9% over.", "cell": {"atoms": "In18 Ga36 Zn18 O99", "side_Å": 12.97, "film's_density_g/cm³": 5.66}, "site": "cell 4, site 139 (Ga3), an O that was chosen at random, apart from its cell's others", "that_O_in_the_perfect_film": {"its_metals_(and_how_many_O_each_has)": "Ga at 1.82 Å (4 O), Ga at 1.85 Å (4 O), Ga at 2.09 Å (5 O)", "Bader_charge_e": -1.32, "electron's_potential_energy_over_the_mean_at_O_eV": -0.16, "atoms_within_3.5_Å_of_it_xyz": "O 0.00 0.00 0.00; Ga -0.66 -1.11 1.28; Ga 1.03 1.47 0.45; Ga -0.89 0.23 -1.87; O 0.80 0.56 -2.55; O 0.31 2.70 -0.78; O -2.26 1.24 -1.21; O -2.49 -0.57 1.58; O 2.82 0.96 0.46; O 0.53 -1.39 2.65; O -1.18 -2.76 0.48; O -1.17 -1.54 -2.36; O -0.96 0.96 2.88; O 1.05 2.64 1.85; Zn -3.29 0.78 0.27"}, "cell's_gap_eV": {"r²SCAN": 1.41, "HSE06": 2.56, "DD-PBE0": 3.64, "HISS": 3.5, "HSE06, relaxed": 2.61}, "calculated_static_permittivity_in_the_correction": 12.2, "charges": [{"charge": "+1", "starting_structures": "25, of which 1 went to another place or bonding", "it_is": "a fluoride ion", "its_anions": [{"atom": "F", "its_metals_(and_how_many_O_each_has)": "Ga at 1.88 Å (3 O), Ga at 1.91 Å (3 O)", "Bader_charge_e": -0.78}], "from_the_chosen_site_Å": 0.37, "film's_change": {"furthest_move": "Ga by 0.55 Å", "move_over_0.5_Å": "2 Ga", "bonds_broken": "1 Ga–O"}, "atoms_within_3.5_Å_xyz": "F 0.00 0.00 0.00; Ga -0.87 -1.19 1.17; Ga 1.02 1.61 0.18; O 0.54 0.39 -2.72; O 0.11 2.63 -1.05; O 2.69 0.91 0.17; O 0.38 -1.44 2.44; O -1.12 0.87 2.56; Ga -1.27 0.09 -2.71; O -2.66 -0.59 1.24; O -1.18 -2.76 0.18; O -2.42 1.01 -1.65; O 0.90 2.67 1.62", "its_own_atoms'_wavenumbers_cm⁻¹": [501, 280, 173], "formation_energy_eV": {"r²SCAN": -0.71, "HSE06": -0.54, "DD-PBE0": -0.14, "HISS": -0.31, "HSE06, relaxed": -0.5}, "of_which_the_images'_correction_in_r²SCAN_eV": 0.12, "to_add_for_a_free_energy_eV": {"against": "1 bar of F₂ and 0.2 bar of O₂", "100 °C": -0.06}}, {"charge": "−1", "starting_structures": "45, of which 18 shared their charge with a band, or had no bond to hold it", "it_is": "a fluoride ion, with two electrons trapped near it", "its_anions": [{"atom": "F", "its_metals_(and_how_many_O_each_has)": "Zn at 2.06 Å (3 O), Zn at 2.18 Å (4 O), In at 2.37 Å (5 O)", "Bader_charge_e": -0.81}], "trapped_electrons": {"of_the_highest_filled_level": "Ga with 3 O has 12% (and gains 0.65 e), Ga with 3 O has 11% (and gains 0.57 e), Zn with 4 O has 7% (and gains 0.01 e)", "closest_of_those_metals": "Ga–Ga at 2.52 Å, against 3.19 in the perfect film"}, "from_the_chosen_site_Å": 2.74, "film's_change": {"furthest_move": "Zn by 0.64 Å", "move_over_0.5_Å": "1 Zn, 2 Ga and 1 In", "bonds_broken": "1 In–O, 1 Ga–O and 1 Zn–O", "bonds_made": "1 In–O"}, "atoms_within_3.5_Å_xyz": "F 0.00 0.00 0.00; Zn 1.02 1.27 -1.27; Zn 0.87 -1.77 -0.93; In -2.18 -0.89 -0.32; O 1.69 -0.40 -2.02; O -2.16 -0.16 1.62; O -1.01 -2.22 -1.45; O -2.26 0.67 -1.68; O -0.28 2.71 -1.32; O 0.77 -2.89 0.76; Ga -1.43 1.63 2.26; O 1.80 -0.92 2.83", "its_own_atoms'_wavenumbers_cm⁻¹": [318, 231, 194], "trapped_electrons'_Kohn–Sham_level_from_the_conduction_edge_eV": {"r²SCAN": -1.19, "HSE06": -1.98, "DD-PBE0": -2.97, "HISS": -2.69, "HSE06, relaxed": -2.0}, "formation_energy_eV": {"r²SCAN": 0.06, "HSE06": -0.11, "DD-PBE0": -0.55, "HISS": -0.4, "HSE06, relaxed": -0.14}, "of_which_the_images'_correction_in_r²SCAN_eV": 0.08, "to_add_for_a_free_energy_eV": {"against": "1 bar of F₂ and 0.2 bar of O₂"}}], "between_the_charges'_forms_in_r²SCAN_Å": {"+1 and −1": 2.9}, "levels_from_the_conduction_edge_eV": {"(+1/−1)": {"r²SCAN": 0.39, "HSE06": 0.22, "DD-PBE0": -0.2, "HISS": -0.04, "HSE06, relaxed": 0.18}}, "stablest_of_these_charges_at_the_conduction_edge,_before_any_hop": {"r²SCAN": "+1", "HSE06": "+1", "DD-PBE0": "−1", "HISS": "−1", "HSE06, relaxed": "+1"}, "those_methods_agree_on_it": false, "formation_energy_of_this_site's_bare_vacancy,_before_any_settling_elsewhere,_by_charge_eV": {"+2": {"r²SCAN": 4.15, "HSE06": 4.44, "DD-PBE0": 5.36, "HISS": 5.44, "HSE06, relaxed": 4.5}, "0": {"r²SCAN": 3.49, "HSE06": 3.27, "DD-PBE0": 3.32, "HISS": 3.56, "HSE06, relaxed": 3.28}}, "energy_of_filling_it_from_½F₂,_with_electrons_at_the_conduction_edge_eV": {"from charge 0 to +1": {"r²SCAN": -4.2, "HSE06": -3.82, "DD-PBE0": -3.46, "HISS": -3.87, "HSE06, relaxed": -3.78}, "from charge +2 to +1": {"r²SCAN": -4.86, "HSE06": -4.98, "DD-PBE0": -5.5, "HISS": -5.75, "HSE06, relaxed": -5.0}}, "if_it_parts_into_that_vacancy_and_a_distant_ion": {"added_ions_compared_in_this_cell": 2, "formation_energy_of_the_lowest_at_−1_eV": {"r²SCAN": -3.23, "HSE06": -3.24, "DD-PBE0": -3.75, "HISS": -3.91, "HSE06, relaxed": -3.28}, "its_sum_with_the_neutral_vacancy's_eV": {"r²SCAN": 0.26, "HSE06": 0.03, "DD-PBE0": -0.43, "HISS": -0.36, "HSE06, relaxed": 0.0}, "that_sum_over_the_searched_form_at_−1_eV": {"r²SCAN": 0.2, "HSE06": 0.14, "DD-PBE0": 0.12, "HISS": 0.04, "HSE06, relaxed": 0.13}, "level_(+1/−1)_with_that_sum,_from_the_conduction_edge_eV": {"r²SCAN": 0.49, "HSE06": 0.29, "DD-PBE0": -0.14, "HISS": -0.02, "HSE06, relaxed": 0.25}}, "notes": ["At charge −1 the ion lies 2.7 Å from its site, so that form may be better seen as an added ion near a neutral vacancy.", "In r²SCAN, HSE06 and relaxed HSE06 it's a shallow donor here, unless the ion can leave its site behind, and this form at −1 is at most metastable."], "note_on_the_runs": "A run of rough relaxations has up to four, with the time of all and the steps of the longest.", "run_times": ["rough r²SCAN relaxations of a search, in our DFT code, 29 runs (171 atoms): 143 to 3,057 s each on 4 vCPUs (AMD EPYC, Intel Xeon).", "relaxations with a learned potential, and not DFT (171 atoms): 6 s on one shared H100.", "r²SCAN relaxation and single point, in our DFT code, 2 runs (171 atoms): 364 to 369 s each on 8 vCPUs (Intel Xeon).", "single points in HSE06, DD-PBE0, HISS, with the search for lower states, in our DFT code, 2 runs (171 atoms): 47 to 63 s each on one H100.", "HSE06 relaxation and single point, in our DFT code, 2 runs (171 atoms): 29 to 31 s each on one H100.", "r²SCAN force constants by finite differences, in our DFT code, 3 runs (171 atoms): 275 to 533 s each on 8 vCPUs (Intel Xeon).", "the molecule F₂ in each method, with its modes, in our DFT code (2 atoms): 127 s on 8 vCPUs (AMD EPYC).", "the molecule O₂ in each method, in our DFT code (2 atoms): 88 s on one H200.", "rough r²SCAN relaxations of a search, in our DFT code (171 atoms): 12 s on one H200.", "r²SCAN relaxation and single point, in our DFT code (171 atoms): 13 s on one H200.", "single points in HSE06, DD-PBE0, HISS, with the search for lower states, in our DFT code (171 atoms): 73 s on one H200.", "HSE06 relaxation and single point, in our DFT code (171 atoms): 22 s on one H200.", "single points in r²SCAN, HSE06, DD-PBE0, HISS, with the search for lower states, in our DFT code (171 atoms): 143 s on one H200.", "single points in HSE06, with the search for lower states, in our DFT code (171 atoms): 35 s on one H200."]}